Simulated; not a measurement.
{"formula": "Bi2Nb3S6", "space_group": "P6_3/mcm", "property": "plasma frequency and Fermi velocity", "method": {"name": "r²SCAN", "program": "The DFT code and BoltzTraP2 26.3.1", "known_error": "In our tests on 28 metals, its plasma frequencies missed the measured ones by 13% in the median and were mostly too high, most of all in the magnets Fe and FeSn, at 1.7 and 2.6 times the measured."}, "notes": ["BoltzTraP2 interpolated the bands from 280 irreducible k-points. The sums over the Fermi surface are at 300 K, without spin–orbit coupling. The plasma frequency is Drude's, unscreened. All electrons are taken to have one mean free path λ, which isn't calculated. Correlations that make electrons heavier are left out."], "values": {"plasma_frequency_eV": 2.53, "rms_fermi_velocity_1e5_m_per_s": 4.07, "resistivity_times_mean_free_path_1e-16_ohm_m2": 33.7, "lowest_plasma_frequency_eV": 2.43, "highest_plasma_frequency_eV": 2.58, "resistivity_times_mean_free_path_along_best_axis_1e-16_ohm_m2": 28.6, "resistivity_times_mean_free_path_along_worst_axis_1e-16_ohm_m2": 52.5}, "structure": {"cell": {"a": 5.777, "c": 17.4}, "sites": [["Bi", "4d", "1/3", "2/3", 0], ["Nb", "6g", 0.3262, 0, 0.25], ["S", "4e", 0, 0, 0.1585], ["S", "8h", "1/3", "2/3", 0.1619]], "relaxed_in": "r²SCAN", "starting_structure": "a calculated one from the Materials Project"}, "ground_state": {"method": "r²SCAN", "program": "dft", "energy_above_hull_meV_per_atom": 0, "magnetic_order": "none"}, "notes_on_the_results": {"notes": ["The plasma frequency is 2.58 eV in the ab plane and 2.43 along c, with a root mean square of 2.53.", "The resistivity times λ is 28.6 × 10⁻¹⁶ Ω m² in the ab plane and 52.5 along c, with a harmonic mean of 33.7."]}, "run_times": {"this_property": ["r²SCAN single point with band energies, 7 runs (22 atoms, 147 k-points): from 11 s (bands at 20 k-points) to 48 s (bands at 320 k-points) on 16 vCPUs (AMD EPYC), summing to 3.5 min.", "BoltzTraP2, band interpolation and Boltzmann transport, 4 runs (22 atoms): from 3 s (6 bands, 20 irreducible k-points) to 4 s (8 bands, 280 irreducible k-points) on 4 vCPUs (AMD EPYC), summing to 13 s.", "Together these used 57 vCPU-minutes."]}}